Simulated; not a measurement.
{"formula": "MoMn2Pt9", "space_group": "P4/mmm", "property": "magnetic ground state among collinear orders", "method": {"name": "r²SCAN", "program": "dft", "known_error": "On metals of V to Ni other than oxides and halides in our tests, it told rightly whether a magnet has a net moment or is an antiferromagnet in 82 of 96, made strong magnets' net moments 14% too large on average, and gave moments to 13 of 22 that have no magnetic order. Its competing phases and elements may have used any of our builds. Put on one zero, their energies agreed within 0.13 meV per atom in nine of ten, but about one magnetic run in fifty ended in another state."}, "notes": ["The moments are spins alone, and a site's is that within a sphere whose radius is about 0.4 of its atom's shortest bond.", "A label such as Pt1 counts that element's sites, in the structure's order.", "The values with spin–orbit coupling rest on a further run, with no atom moved and the spins started along c. All the others leave it out.", "The polarisation is averaged over about 0.1 eV.", "Moments that are too large can reverse the polarisation's sign, as they do in iron.", "In our tests r²SCAN made most magnetic metals' net moments too large, a few by over half. A weak moment can be several times too large, and even a large one may not be real."], "caution": "Some of these results are doubtful; see the notes after them.", "structure": {"cell": {"a": 3.92, "c": 11.787}, "sites": [["Mo", "1a", 0, 0, 0], ["Mn", "2g", 0, 0, 0.3375], ["Pt", "1c", 0.5, 0.5, 0], ["Pt", "2e", 0, 0.5, 0.5], ["Pt", "2h", 0.5, 0.5, 0.3327], ["Pt", "4i", 0, 0.5, 0.1641]], "relaxed_in": "r²SCAN", "starting_structure": "a calculated one from the Alexandria database"}, "values": {"magnetic_order": "ferromagnetic", "kind_of_order_is_decided_in_this_method": true, "net_moment_μB_per_formula_unit": 10.6, "magnetisation_T": 0.68, "site_moments_μB": {"Mo": 0.65, "Mn": 4.15, "Pt1": 0.08, "Pt2": 0.24, "Pt3": 0.22, "Pt4": 0.14}, "spin_polarisation_at_fermi_level_percent": 16, "with_spin_orbit": {"sizes_of_spin_moments_μB": {"Mo": 0.67, "Mn": 4.14, "Pt": {"from": 0.09, "to": 0.25}}, "net_spin_moment_μB_per_formula_unit": 10.7}, "without_it_on_the_same_k_points": {"sizes_of_spin_moments_μB": {"Mo": 0.65, "Mn": 4.15, "Pt": {"from": 0.09, "to": 0.25}}, "net_spin_moment_μB_per_formula_unit": 10.73}, "list_of_orders": [{"order": "parallel spins", "energy_meV_per_magnetic_atom": 0}, {"order": "spins opposed in all of the Mn–Mn pairs at 3.83 Å, none at 3.92 Å and none at 7.96 Å", "energy_meV_per_magnetic_atom": 7.1}, {"order": "spins opposed in none of the Mn–Mn pairs at 3.83 Å, none at 3.92 Å and all at 7.96 Å", "energy_meV_per_magnetic_atom": 17.8}, {"order": "spins opposed in none of the Mn–Mn pairs at 3.83 Å, 1/4 at 3.92 Å and none at 7.96 Å", "energy_meV_per_magnetic_atom": 21}]}, "ground_state": {"method": "r²SCAN", "program": "dft", "energy_above_hull_meV_per_atom": 8}, "notes_on_the_results": {"notes": ["By their coarse meshes of k-points, the list's energies can be several meV off.", "This is the lowest state found from 14 collinear starts. The list's distances and energies, per Mn, are from rougher runs with fewer k-points, on the structure relaxed from parallel spins. With the full k-points, and relaxed only where that promised a gain, the best other state lies 9.0 meV per Mn higher. The list leaves out further states, from +26 up."]}}